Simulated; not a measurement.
{"formula": "Sr2SnSe3", "space_group": "P-3m1", "property": "band gap", "method": {"name": "HSE06, without phonons or spin–orbit coupling, but for the values that name the coupling", "program": "dft", "known_error": "In our tests on 150 semiconductors to which it gave 1 to 4 eV, HSE06 missed the measured gap by 0.3 eV on average, and was up to about 1 eV too narrow in ionic ones."}, "notes": ["The change that spin–orbit coupling makes to the gap is from HSE06 made self-consistent with it.", "In our tests on 16 gaps under 4 eV, HSE06 with the coupling was 0.2 eV narrower than measured on average, and it can be 1 eV narrower in an ionic crystal."], "caution": "The crystal's structure or ground state is in some doubt; see the notes after the results.", "values": {"band_gap_eV": 1.92, "gap_type": "direct", "valence_top_at": "A", "conduction_bottom_at": "A", "least_direct_gap_eV": 1.92, "band_gap_with_spin_orbit_eV": 1.86, "least_direct_gap_with_spin_orbit_eV": 1.86}, "structure": {"cell": {"a": 4.368, "c": 10.716}, "sites": [["Sr", "2d", "1/3", "2/3", 0.3305], ["Sn", "1a", 0, 0, 0], ["Se", "1b", 0, 0, 0.5], ["Se", "2d", "1/3", "2/3", 0.8383]], "relaxed_in": "r²SCAN+rVV10", "starting_structure": "a calculated one from the Open Quantum Materials Database"}, "ground_state": {"method": "r²SCAN+rVV10", "program": "dft", "energy_above_hull_meV_per_atom": 51, "band_gap_eV": 1.63, "band_gap_with_spin_orbit_eV": 1.57, "magnetic_order": "none"}, "notes_on_the_results": {"notes": ["The remaining notes are on the crystal's structure and ground state.", "Another structure of this formula, one from Alexandria in space group C2/c, lies 16 meV per atom below the crystal."]}, "run_times": {"this_property": ["HSE06 single point with band energies, 2 runs (6 atoms): 5 s (36 k-points, bands at 1 k-point) and 28 s (81 k-points, bands at 3 k-points) on 16 vCPUs.", "HSE06+SOC single point with band energies (6 atoms, 36 k-points, bands at 1 k-point): 99 s on 16 vCPUs (Intel Xeon).", "Together these used 35 vCPU-minutes."]}}